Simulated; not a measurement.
{"formula": "CoAuTe4", "space_group": "C2/m", "property": "plasma frequency and Fermi velocity", "method": {"name": "r²SCAN+rVV10", "program": "The DFT code and BoltzTraP2 26.3.1", "known_error": "In our tests on 28 metals, its plasma frequencies missed the measured ones by 13% in the median and were mostly too high, most of all in the magnets Fe and FeSn, at 1.7 and 2.6 times the measured."}, "notes": ["BoltzTraP2 interpolated the bands from 1113 irreducible k-points. The sums over the Fermi surface are at 300 K, without spin–orbit coupling. The plasma frequency is Drude's, unscreened. All electrons are taken to have one mean free path λ, which isn't calculated. Correlations that make electrons heavier are left out."], "caution": "The crystal's structure or ground state is in some doubt; see the notes after the results.", "structure": {"cell": {"a": 12.561, "b": 3.923, "c": 7.122, "beta": 123.36}, "sites": [["Co", "2a", 0, 0, 0], ["Au", "2d", 0, 0.5, 0.5], ["Te", "4i", 0.1431, 0, 0.8523], ["Te", "4i", 0.3815, 0, 0.7221]], "relaxed_in": "r²SCAN+rVV10", "starting_structure": "a calculated one from the Alexandria database"}, "values": {"plasma_frequency_eV": 3.81, "rms_fermi_velocity_1e5_m_per_s": 6.2, "resistivity_times_mean_free_path_1e-16_ohm_m2": 23.4, "lowest_plasma_frequency_eV": 2.08, "highest_plasma_frequency_eV": 4.49, "resistivity_times_mean_free_path_along_best_axis_1e-16_ohm_m2": 17.8, "resistivity_times_mean_free_path_along_worst_axis_1e-16_ohm_m2": 58.9}, "ground_state": {"method": "r²SCAN+rVV10", "program": "dft", "energy_above_hull_meV_per_atom": 22, "magnetic_order": "none"}, "notes_on_the_results": {"notes": ["The plasma frequency is 4.49 eV at 21° from the normal to the ab plane, 4.38 along b and 2.08 along [10−1], with a root mean square of 3.81. On their own k-mesh, these sums have 0.35 states per eV and atom at the Fermi level.", "The resistivity times λ is 17.8 × 10⁻¹⁶ Ω m² along b, 18.2 at 22° from the normal to the ab plane and 58.9 at 3° from [10−1], with a harmonic mean of 23.4.", "The remaining notes are on the crystal's structure and ground state.", "Another structure of this formula, one built by analogy with a form of CoAuSe₄, in space group P2/m, lies 16 meV per atom below the crystal."]}, "run_times": {"this_property": ["r²SCAN+rVV10 single point with band energies, 5 runs (6 atoms, 300 k-points): from 9 s (bands at 152 k-points) to 20 s (bands at 1,113 k-points) on 16 vCPUs (AMD EPYC), summing to 74 s.", "BoltzTraP2, band interpolation and Boltzmann transport, 3 runs (6 atoms, 5 bands): from 6 s (152 irreducible k-points) to 9 s (1,113 irreducible k-points) on 4 vCPUs (AMD EPYC), summing to 21 s.", "Together these used 21 vCPU-minutes."]}}